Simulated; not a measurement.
{"material": "amorphous SiO₂/largely crystalline HfO₂ with an oxide layer of 75% W and 25% Yb", "family": "dipole layers between amorphous silica and largely crystalline hafnia", "design": {"dopant": "W", "codopant": "Yb", "share": 25}, "added_cations_1e14_per_cm2": {"W": 5.44, "Yb": 1.81}, "method": "Learned potentials made this structure. NEP89 quenched the two films, and PET-MAD relaxed them, and then, with every mass set to 25 u, melted the middle of the stack at 5000 K, held it at 3200 K for 4.5 ps, cooled it to 1400 K in 9 ps and then to 100 K, and relaxed it. r²SCAN in VASP at 420 eV (PAW, Γ point, dipole correction) then relaxed it for up to 12 steps, towards 0.12 eV/Å. Atoms tagged 0 stayed where the potentials put them, and those tagged 2 moved as one body. A threshold shift is the vacuum step of a blank, which is the same stack with a layer of HfO₂, less this stack's. The learned potential is poor for open 4f shells, so it melted Lu in place of Yb, and only the DFT relaxation tells the two apart. There Yb is trivalent, with its 4f electrons held in the core, so their levels are left out of the gap. Our DFT code has no PAW file of Eu, Gd or Yb with 4f in the core, so VASP calculated these cells. The undoped ones are our DFT code's.", "check_against_measurements": "This method missed its check: for six elements, differences between mean shifts were 0.32 V off, where 0.25 was allowed and predicting no change gives 0.44. That supports a large change's direction, and not its size. The other quantities are unchecked. No measured shift was compared for W. No measured shift was compared for Yb.", "limits": "There is no silicon channel, gate metal or fixed charge, and the layer was put at the interface by hand. The potentials have no explicit long-range electrostatics. PET-MAD's energies favour large dipoles more than r²SCAN's do, so it probably exaggerates differences between layers. The slab's free faces can set its gap. The melt's height is fixed by an assumed volume for each oxide, which the added thickness mostly repeats.", "note": "This is one small glass. Its step scatters from glass to glass by 0.6 to 1.2 V, depending on the layer, so only the mean of many is a prediction. A state's shares are of its weight inside VASP's PAW spheres, and another division would give other shares.", "zero_of_the_shifts": "The blank only adds HfO₂ to HfO₂, which should shift nothing, yet its vacuum step lies 0.26 ± 0.05 V from that of the stack with no layer, for an unknown cause. So the zero of these shifts is unsure by about that much, and those from the blank were mostly more negative than the measured ones. This layer's mean shift is negative from the blank and positive from the stack with no layer, so the calculation doesn't show which way it moves a threshold.", "threshold_shift_of_all_cells_V": {"mean": -0.183, "standard_error": 0.09, "cells": 126, "mean_from_the_stack_with_no_layer": 0.083}, "r2SCAN": {"vacuum_step_hafnia_less_silica_eV": -0.938, "slab_gap_eV": 2.509, "highest_filled_state_shares": {"O": 0.94, "Si": 0.0, "Hf": 0.06, "W": 0.0, "Yb": 0.0}, "lowest_empty_state_shares": {"O": 0.19, "Si": 0.0, "Hf": 0.03, "W": 0.75, "Yb": 0.03}, "threshold_shift_V": -0.524, "largest_force_left_eV_per_angstrom": 0.299, "dopants": {"W": {"effective_coordination_number": 4.74, "oxygen_bond_angstrom": 1.867, "share_of_its_oxygens_on_Si": 0.07, "share_of_its_oxygens_on_Hf": 0.52}, "Yb": {"effective_coordination_number": 4.88, "oxygen_bond_angstrom": 2.19, "share_of_its_oxygens_on_Si": 0.33, "share_of_its_oxygens_on_Hf": 0.11}}, "Si_O_Si_bridges": 46, "oxygens_on_one_Si": 4, "O_O_bonds": 0}, "structure_from_the_learned_potentials": {"cell_angstrom": [10.5, 10.5, 31.0], "elements": "O Si O O O O O O O O O O O Si Si Si O O Si Si O O O O Si Si O Si Si O Si O Si O O O O Si O Si Si O O O Si O O O O O Si O O O O O O O Si O Si O Si O O Si Si Si Si O O O Hf O O Hf Hf O O O O O O O O O O O O Hf O O O Hf O Hf O O O O O O Hf O Hf O O Hf Hf Hf O O Hf O O O Hf Hf O O O O Hf O Hf Hf O Hf O Hf O Hf O O Hf Hf O O O Hf O O O Hf O W O O W O O O W O O Yb O Yb O O O W O O W O O W O O O O O", "tags": "01100111000100001100110111110001100100111000001010010110000111100011001111121122222111212221111211212221112211212222112211212122112221122211121211111111111111111111111111111", "positions_angstrom": [[9.02, 7.674, 6.362], [8.108, 7.241, 12.318], [3.394, 7.873, 11.022], [6.569, 7.898, 8.972], [5.704, 0.952, 8.014], [3.498, 9.078, 13.52], [7.306, 5.854, 12.254], [2.636, 1.533, 10.193], [7.184, 9.766, 6.424], [5.627, 4.313, 5.796], [6.888, 3.154, 7.681], [9.322, 3.327, 12.592], [9.786, 10.264, 6.322], [10.114, 6.482, 6.7], [3.222, 9.884, 6.642], [6.782, 3.162, 6.053], [9.558, 7.006, 12.868], [1.271, 8.108, 13.108], [4.653, 4.762, 7.062], [9.652, 3.538, 6.337], [5.437, 6.001, 10.508], [0.817, 7.193, 10.754], [3.261, 10.345, 8.194], [5.498, 2.704, 10.086], [5.71, 5.707, 12.059], [2.08, 7.903, 10.034], [1.746, 9.484, 9.985], [0.564, 6.894, 12.317], [9.175, 4.836, 8.959], [6.327, 1.685, 5.562], [5.993, 0.391, 6.49], [7.168, 10.306, 10.303], [4.267, 8.299, 12.328], [0.166, 2.249, 6.195], [3.303, 5.57, 6.637], [0.826, 5.292, 12.485], [5.41, 5.811, 8.028], [2.508, 6.942, 7.054], [5.403, 9.42, 11.917], [5.163, 2.715, 11.673], [7.685, 8.895, 9.638], [2.224, 7.022, 8.647], [3.272, 8.268, 6.562], [9.987, 6.098, 8.292], [8.67, 9.215, 6.853], [1.891, 0.118, 6.021], [8.224, 8.04, 10.918], [4.352, 3.371, 7.898], [6.264, 1.609, 12.213], [10.084, 5.055, 5.89], [0.534, 0.724, 6.725], [9.941, 4.427, 10.337], [1.067, 7.062, 6.343], [1.852, 0.329, 12.462], [5.409, 4.15, 12.369], [8.748, 9.251, 8.474], [8.274, 3.358, 5.481], [9.363, 3.619, 7.92], [5.638, 2.512, 8.487], [3.757, 2.225, 12.276], [6.585, 0.01, 11.806], [4.898, 6.87, 12.855], [0.038, 4.004, 11.804], [4.597, 10.316, 5.922], [0.81, 0.624, 8.354], [6.348, 6.304, 9.228], [2.3, 1.719, 11.779], [1.926, 9.553, 13.531], [2.168, 0.381, 9.244], [7.698, 5.417, 9.223], [7.312, 8.054, 13.476], [1.203, 2.868, 11.808], [0.03, 7.376, 20.039], [4.033, 7.819, 17.628], [7.274, 4.832, 17.819], [1.989, 0.719, 25.086], [1.905, 9.983, 21.336], [0.153, 5.818, 21.22], [3.738, 7.118, 25.518], [3.738, 9.924, 25.459], [7.237, 9.926, 25.466], [7.24, 1.868, 25.517], [3.738, 4.675, 25.464], [7.326, 8.86, 21.895], [7.185, 3.507, 21.964], [3.941, 2.707, 18.605], [8.978, 4.722, 23.51], [1.657, 8.582, 19.843], [8.987, 7.443, 23.703], [8.987, 0.721, 25.089], [5.487, 9.97, 23.505], [8.935, 3.151, 19.996], [3.809, 9.874, 19.135], [5.658, 9.711, 21.108], [0.166, 8.69, 21.806], [1.988, 5.969, 25.091], [7.749, 3.884, 15.117], [5.537, 7.91, 19.878], [8.977, 9.97, 23.505], [0.136, 9.032, 17.405], [7.236, 4.677, 25.472], [5.487, 4.721, 23.51], [5.489, 0.72, 25.09], [4.505, 0.55, 17.059], [6.922, 6.545, 19.043], [3.022, 6.172, 20.702], [3.738, 1.866, 25.516], [0.239, 3.306, 23.991], [0.254, 2.169, 20.199], [2.033, 4.711, 21.401], [1.986, 4.717, 23.508], [9.008, 8.8, 19.733], [3.74, 8.555, 23.988], [1.989, 2.191, 23.699], [5.488, 7.442, 23.705], [1.986, 9.966, 23.503], [3.5, 7.692, 19.546], [8.874, 4.534, 21.409], [0.236, 9.925, 25.456], [0.239, 7.118, 25.516], [3.697, 8.865, 21.679], [2.056, 1.019, 19.922], [0.239, 8.554, 23.987], [8.347, 10.346, 17.608], [7.238, 3.311, 23.994], [8.989, 10.103, 21.409], [7.24, 7.119, 25.519], [3.739, 3.306, 23.99], [0.279, 3.412, 21.867], [7.698, 1.312, 19.128], [0.24, 1.866, 25.516], [8.987, 5.972, 25.094], [5.491, 2.193, 23.705], [7.908, 6.06, 20.641], [5.339, 9.273, 17.653], [5.489, 5.97, 25.095], [8.988, 2.194, 23.703], [0.237, 4.676, 25.462], [6.296, 10.334, 19.159], [5.451, 2.575, 21.394], [3.709, 3.504, 21.811], [1.988, 7.44, 23.701], [7.31, 0.863, 21.181], [7.238, 8.56, 23.991], [8.752, 8.334, 15.739], [3.292, 1.051, 18.339], [1.547, 3.802, 19.595], [6.215, 9.584, 15.577], [8.944, 8.626, 17.751], [8.737, 0.374, 15.024], [9.09, 6.858, 18.417], [9.513, 0.693, 19.623], [7.716, 9.382, 14.712], [1.25, 10.102, 14.85], [4.557, 0.894, 21.288], [0.129, 0.498, 16.286], [0.273, 0.74, 21.718], [8.22, 2.192, 13.786], [1.903, 1.138, 17.268], [9.827, 2.494, 15.422], [7.731, 10.426, 12.953], [8.84, 3.583, 16.487], [1.142, 6.24, 18.613], [5.183, 3.637, 16.414], [5.626, 3.917, 18.034], [7.735, 2.406, 17.366], [9.953, 5.052, 16.744], [0.961, 4.557, 17.903], [5.028, 5.438, 18.79], [7.007, 8.028, 17.642], [10.418, 2.906, 17.897], [2.247, 4.348, 16.829], [6.214, 2.796, 19.491]]}, "structure_after_r2SCAN": {"cell_angstrom": [10.5, 10.5, 31.0], "elements": "O Si O O O O O O O O O O O Si Si Si O O Si Si O O O O Si Si O Si Si O Si O Si O O O O Si O Si Si O O O Si O O O O O Si O O O O O O O Si O Si O Si O O Si Si Si Si O O O Hf O O Hf Hf O O O O O O O O O O O O Hf O O O Hf O Hf O O O O O O Hf O Hf O O Hf Hf Hf O O Hf O O O Hf Hf O O O O Hf O Hf Hf O Hf O Hf O Hf O O Hf Hf O O O Hf O O O Hf O W O O W O O O W O O Yb O Yb O O O W O O W O O W O O O O O", "tags": "01100111000100001100110111110001100100111000001010010110000111100011001111121122222111212221111211212221112211212222112211212122112221122211121211111111111111111111111111111", "positions_angstrom": [[9.02, 7.674, 6.362], [8.185, 7.217, 12.355], [3.498, 7.886, 10.983], [6.569, 7.898, 8.972], [5.704, 0.952, 8.014], [3.645, 9.081, 13.453], [7.376, 5.838, 12.311], [2.658, 1.506, 10.208], [7.184, 9.766, 6.424], [5.627, 4.313, 5.796], [6.888, 3.154, 7.681], [9.39, 3.347, 12.684], [9.786, 10.264, 6.322], [10.114, 6.482, 6.7], [3.222, 9.884, 6.642], [6.782, 3.162, 6.053], [9.657, 7.036, 12.875], [1.368, 8.13, 13.176], [4.653, 4.762, 7.062], [9.652, 3.538, 6.337], [5.499, 5.966, 10.537], [0.923, 7.19, 10.811], [3.261, 10.345, 8.194], [5.524, 2.709, 10.084], [5.787, 5.648, 12.085], [2.148, 7.903, 10.041], [1.772, 9.476, 9.985], [0.673, 6.901, 12.372], [9.175, 4.836, 8.959], [6.327, 1.685, 5.562], [5.993, 0.391, 6.49], [7.313, 10.283, 10.401], [4.394, 8.239, 12.3], [0.166, 2.249, 6.195], [3.303, 5.57, 6.637], [0.885, 5.282, 12.507], [5.41, 5.811, 8.028], [2.508, 6.942, 7.054], [5.622, 9.25, 11.929], [5.203, 2.667, 11.679], [7.714, 8.87, 9.668], [2.224, 7.022, 8.647], [3.272, 8.268, 6.562], [9.987, 6.098, 8.292], [8.67, 9.215, 6.853], [1.891, 0.118, 6.021], [8.251, 7.969, 10.925], [4.352, 3.371, 7.898], [6.195, 1.489, 12.19], [10.084, 5.055, 5.89], [0.534, 0.724, 6.725], [9.921, 4.442, 10.364], [1.067, 7.062, 6.343], [1.902, 0.336, 12.504], [5.513, 4.09, 12.38], [8.748, 9.251, 8.474], [8.274, 3.358, 5.481], [9.363, 3.619, 7.92], [5.638, 2.512, 8.487], [3.753, 2.29, 12.269], [6.7, -0.041, 11.909], [4.939, 6.795, 12.868], [0.063, 4.014, 11.82], [4.597, 10.316, 5.922], [0.81, 0.624, 8.354], [6.348, 6.304, 9.228], [2.32, 1.725, 11.79], [2.092, 9.563, 13.574], [2.168, 0.381, 9.244], [7.698, 5.417, 9.223], [7.492, 8.021, 13.598], [1.192, 2.844, 11.771], [0.696, 7.206, 20.23], [4.741, 7.652, 18.007], [8.046, 4.765, 17.943], [2.687, 0.561, 25.336], [2.559, 9.766, 21.621], [0.841, 5.647, 21.418], [4.436, 6.96, 25.768], [4.436, 9.767, 25.709], [7.935, 9.769, 25.716], [7.938, 1.71, 25.767], [4.437, 4.518, 25.714], [8.034, 8.701, 22.147], [7.901, 3.347, 22.222], [4.65, 2.513, 18.84], [9.677, 4.564, 23.76], [2.336, 8.392, 20.076], [9.686, 7.286, 23.952], [9.686, 0.564, 25.339], [6.185, 9.812, 23.755], [9.65, 2.949, 20.286], [4.528, 9.776, 19.445], [6.406, 9.615, 21.334], [0.853, 8.494, 22.047], [2.687, 5.812, 25.341], [8.192, 3.823, 15.321], [6.279, 7.775, 20.2], [9.676, 9.813, 23.754], [0.738, 8.853, 17.378], [7.935, 4.52, 25.722], [6.186, 4.564, 23.759], [6.188, 0.562, 25.34], [4.899, 0.323, 17.232], [7.612, 6.432, 19.268], [3.657, 5.95, 20.824], [4.436, 1.708, 25.766], [0.938, 3.148, 24.24], [0.943, 1.936, 20.554], [2.688, 4.525, 21.626], [2.684, 4.56, 23.758], [9.729, 8.659, 19.919], [4.439, 8.398, 24.238], [2.688, 2.033, 23.949], [6.187, 7.285, 23.955], [2.684, 9.808, 23.753], [4.236, 7.581, 19.916], [9.579, 4.367, 21.662], [0.934, 9.768, 25.706], [0.938, 6.96, 25.766], [4.371, 8.707, 21.913], [2.744, 0.836, 20.283], [0.937, 8.397, 24.236], [9.146, 10.346, 17.773], [7.937, 3.153, 24.243], [9.684, 9.895, 21.655], [7.938, 6.962, 25.769], [4.438, 3.149, 24.24], [0.979, 3.252, 22.139], [8.428, 1.195, 19.376], [0.938, 1.709, 25.765], [9.685, 5.814, 25.344], [6.189, 2.035, 23.954], [8.672, 5.866, 20.79], [5.947, 9.179, 17.916], [6.188, 5.813, 25.344], [9.687, 2.037, 23.952], [0.936, 4.518, 25.712], [7.002, 10.243, 19.345], [6.125, 2.484, 21.685], [4.356, 3.364, 22.059], [2.687, 7.282, 23.951], [8.055, 0.65, 21.392], [7.936, 8.402, 24.24], [9.128, 8.187, 15.891], [3.857, 0.905, 18.607], [2.091, 3.583, 19.783], [6.74, 9.56, 15.889], [9.574, 8.516, 17.884], [9.284, 0.157, 14.998], [9.751, 6.768, 18.551], [10.231, 0.523, 19.905], [8.12, 9.264, 14.838], [1.636, 10.135, 14.974], [5.322, 0.771, 21.586], [0.59, 0.496, 16.494], [0.947, 0.548, 22.045], [8.634, 2.089, 14.031], [2.334, 1.038, 17.687], [10.143, 2.341, 15.605], [7.789, 10.47, 13.137], [9.3, 3.616, 16.707], [1.67, 6.026, 18.774], [5.748, 3.546, 16.665], [6.421, 3.623, 18.239], [8.043, 2.386, 17.648], [10.57, 4.949, 16.781], [1.495, 4.353, 18.079], [5.942, 5.172, 19.09], [7.633, 7.978, 17.922], [10.767, 2.815, 17.994], [2.795, 4.088, 17.015], [6.898, 2.587, 19.831]]}, "run_times": ["melt and quench of 2 cells with the learned potential PET-MAD, 64 runs (173 atoms): 2,274 to 6,916 s each on 4 vCPUs (AMD EPYC, Intel Xeon).", "r²SCAN relaxation in VASP, 128 runs (173 atoms): 1,358 to 14,206 s each on 16 vCPUs (AMD EPYC, Intel Xeon).", "HSE06 single point in VASP, 4 runs (173 atoms): 2,264 to 3,886 s each on 16 vCPUs (AMD EPYC, Intel Xeon)."]}